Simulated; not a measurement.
{"formula": "Ba3Cu2Sb4", "space_group": "C2/m", "property": "Mössbauer parameters", "of": {"nucleus": "121Sb"}, "method": {"name": "r²SCAN+rVV10", "program": "dft", "known_error": "These runs use's own PAW data, which differ from the ground state's."}, "notes": ["The parameters are for atoms at rest. Velocities are for the γ ray of 37.13 keV. The coupling is eQVzz, for the ground level's tabulated quadrupole moment Q of −543 mb (Stone, IAEA, INDC(NDS)-0833, 2021). A site's number counts its element's sites in the structure's order.", "Spin–orbit coupling is left out, which can move the gradients at and beside Sb. In our tests it moved some heavy elements' by next to nothing, and Bi's in Bi₂Se₃ by over half.", "The remaining notes are on the crystal's structure and ground state.", "The ground state's two gaps alone don't show whether spin–orbit coupling has inverted the bands."], "caution": "The crystal's structure or ground state is in some doubt; see the notes after the results.", "values": {"sites": {"Sb1": {"isomer_shift_mm_per_s": 1.07, "quadrupole_coupling_mm_per_s": 5.8, "Vzz_1e21_V_per_m2": -13.2, "asymmetry": 0.49, "Vzz_axis": "at 88° to its shortest bond (to Cu)"}, "Sb2": {"isomer_shift_mm_per_s": -0.52, "quadrupole_coupling_mm_per_s": 17.25, "Vzz_1e21_V_per_m2": -39.4, "asymmetry": 0.59, "Vzz_axis": "at 88° to its shortest bond (to Cu)"}}, "mean_isomer_shift_mm_per_s": 0.28}, "structure": {"cell": {"a": 12.873, "b": 4.611, "c": 9.742, "beta": 101.92}, "sites": [["Ba", "2a", 0, 0, 0], ["Ba", "4i", 0.3576, 0, 0.3426], ["Cu", "4i", 0.3752, 0, 0.7212], ["Sb", "4i", 0.0839, 0, 0.3633], ["Sb", "4i", 0.2812, 0, 0.926]], "relaxed_in": "r²SCAN+rVV10", "starting_structure": "a calculated one from the Alexandria database"}, "ground_state": {"method": "r²SCAN+rVV10", "program": "dft", "energy_above_hull_meV_per_atom": 38, "magnetic_order": "none"}, "notes_on_the_results": {"notes": ["By Löwdin's projections in the DFT code, Sb1's valence shell holds 1.57 s and 3.97 p electrons, of which the p orbital along the axis of Vzz holds 1.42 electrons, and the two across it 1.28 each on average; Sb2's valence shell holds 1.62 s and 3.57 p electrons, of which the p orbital along the axis of Vzz holds 1.47 electrons, and the two across it 1.05 each on average. These counts move charge from anions to cations, so they compare only between sites with like neighbours, and to about 0.03 electron. In our tests such counts followed large changes of a gradient, but not always those of about 10%. In a few test crystals an s electron was worth about −19 mm/s of shift, and a p electron +1.", "The isomer shift is against InSb, from the density at the nucleus by a straight line that is fitted to the measured shifts of 16 sites. How well it ranks similar crystals hasn't been tested.", "The remaining notes are on the crystal's structure and ground state.", "The ground state's bands, in r²SCAN+rVV10, touch or overlap only slightly, and that functional can close a real gap."]}, "run_times": {"this_property": ["r²SCAN+rVV10 single point with electric field gradients (9 atoms, 1,620 k-points): 2.8 min on 16 vCPUs (Intel Xeon).", "r²SCAN+rVV10 single point with electric field gradients on a coarser k-mesh as a check (9 atoms, 750 k-points): 98 s on 4 vCPUs (Intel Xeon).", "r²SCAN+rVV10 single point (9 atoms, 384 k-points): 24 s on 16 vCPUs (AMD EPYC).", "Together these used 58 vCPU-minutes."]}}